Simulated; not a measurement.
{"formula": "Rb3Mg2SnBr9", "space_group": "P-3m1", "property": "Bader charges", "method": {"name": "r²SCAN+rVV10, with Bader's analysis of the density", "program": "our DFT code", "known_error": "In our tests on over 100 crystals, our DFT code's and VASP's mean charges of an element differed by 0.01 e in the median, and by about 0.3 e at most, in perchlorates, where our DFT code's match a calculation with all the electrons."}, "notes": ["Sites are numbered by element in the order of the structure's list, and are given only where an element's atoms differ by 0.05 e or more.", "A Bader charge is not an oxidation state: in a salt it's usually smaller, and in an alloy it also counts how the atoms share the space.", "Our own script averages the atoms' charges, and gives any maximum of the density on a bond between two like atoms of a non-metal or metalloid to those atoms.", "The values leave out spin–orbit coupling.", "The remaining notes are on the crystal's structure and ground state.", "The gap of a halide in r²SCAN+rVV10 is typically 25 to 35% too narrow, by our tests."], "structure": {"cell": {"a": 7.687, "c": 9.498}, "sites": [["Rb", "1a", 0, 0, 0], ["Rb", "2d", "1/3", "2/3", 0.3289], ["Mg", "2d", "1/3", "2/3", 0.8453], ["Sn", "1b", 0, 0, 0.5], ["Br", "3e", 0.5, 0, 0], ["Br", "6i", 0.1737, 0.8263, 0.6805]], "relaxed_in": "r²SCAN+rVV10", "starting_structure": "a calculated one from the Alexandria database"}, "values": {"mean_charges_e": {"Rb": 0.89, "Mg": 1.71, "Sn": 1.24, "Br": -0.81}, "charges_of_unlike_sites_e": {"Br1": -0.87, "Br2": -0.79}, "mean_basin_volumes_Å3": {"Rb": 31.3, "Mg": 5.9, "Sn": 21.2, "Br": 39.9}}, "ground_state": {"method": "r²SCAN+rVV10", "program": "our DFT code", "energy_above_hull_meV_per_atom": 44, "magnetic_order": "none"}, "run_times": {"this_property": ["Our DFT code, r²SCAN+rVV10 single point with Bader charges (15 atoms, 100 k-points): 36 s on 4 vCPUs (Intel Xeon)."]}}